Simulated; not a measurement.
{"formula": "RbBr", "space_group": "Fm-3m", "property": "the optical frequencies, with the atoms that move in each", "method": {"name": "lattice dynamics at Γ, starting from the crystal as relaxed in RPBE", "program": "our DFT code", "run_in": "RPBE", "as_run": ["Our DFT code calculated the vibrations at Γ by perturbation theory in RPBE, for the relaxed crystal."], "in_general": "The harmonic frequencies at the zone centre of the primitive cell are calculated in the ground state's own method and magnetic order, for a metal or an insulator. They leave out the longitudinal shift, anharmonicity and the rest of the zone, so they can't show that a crystal is stable. Against 15 or more crystals' measurements, r²SCAN's and HSE06's highest frequency was typically 2 or 3% off, more if soft. Our DFT code gives the force constants, or VASP the forces on displaced atoms, from which our own scripts take them. The scripts impose the crystal's symmetry and the acoustic sum rule, and find the modes."}, "notes": ["Our DFT code calculated the vibrations at Γ by perturbation theory in RPBE, for the relaxed crystal."], "values": {"lowest_optical_vibration_at_Γ_in_cm⁻¹": 62, "highest_vibration_at_Γ_without_the_longitudinal_shift_in_cm⁻¹": 62}, "structure": {"cell": {"a": 7.254}, "sites": [["Rb", "4a", 0, 0, 0], ["Br", "4b", 0.5, 0.5, 0.5]], "relaxed_in": "RPBE", "starting_structure": "a measured one from the Crystallography Open Database"}, "notes_on_the_results": {"notes": ["Optical vibrations at Γ in cm⁻¹: 62 (×3). Its kinetic energy is 52% Br and 48% Rb. In a polar crystal these are the transverse frequencies.", "Each element's frequency in cm⁻¹, if one of its atoms moved in every primitive cell, all in step, with the other atoms held, as a root mean square over sites and directions: Rb 43 and Br 45. The root mean square of all the frequencies at Γ, with the three acoustic ones as zero, is 44 cm⁻¹."]}, "run_times": {"this_calculation": ["Our DFT code, RPBE DFPT Γ-point phonons with their ground state (2 atoms, 5×5×5 k-mesh): 2 s on 4 vCPUs (Intel Xeon)."]}}